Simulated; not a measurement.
{"formula": "Na2RuTeO6", "space_group": "R3", "property": "magnetocrystalline anisotropy and orbital moments", "method": {"name": "r²SCAN with spin–orbit coupling", "program": "dft", "known_error": "Our tests hardly cover such a crystal, and so don't give its error."}, "notes": ["These values belong to the calculated collinear order, which may well not be the real one, and another order would have others.", "With 4d and 5d ions we have set three insulators against measurements, whose sizes are uncertain by a factor of two or three. For SrRu₂O₆ and NaOsO₃ r²SCAN gave the measured easy axis, but a smaller size, by up to about five times, or fifteen with canting left out. For (NH₄)₂ReF₆, with rubidium standing in for its ammonium, it gave about twice the size that a powder's susceptibility suggests, and the other sign.", "The finest k-mesh has 432 points, with a smearing of 0.05 eV.", "The anisotropy is for 0 K, and includes the dipolar energy.", "An element's sites are numbered as they come in the structure.", "The remaining notes are on the crystal's structure and ground state.", "The magnetic orders were compared without spin–orbit coupling, which is strong on Ru, and can change which is lowest.", "r²SCAN can choose the wrong magnetic order, or give one to a crystal that really has none."], "caution": "Some of these results are doubtful; see the notes after them.", "values": {"anisotropy_constant_MJ_per_m3": -5.16, "anisotropy_energy_meV_per_magnetic_atom": -4.1, "easy_plane_at_right_angles_to": "c", "direction_is_clear_of_the_known_error": null, "spin_magnetisation_T": 0.18}, "structure": {"cell": {"a": 5.27, "c": 15.741}, "sites": [["Na", "3a", 0, 0, 0], ["Na", "3a", 0, 0, 0.2798], ["Ru", "3a", 0, 0, 0.4748], ["Te", "3a", 0, 0, 0.8008], ["O", "9b", 0.0004, 0.3855, 0.0677], ["O", "9b", 0.0582, 0.7106, 0.5412]], "relaxed_in": "r²SCAN", "starting_structure": "a calculated one, made by putting other elements into a structure from the Materials Project or the Crystallography Open Database and relaxing it with the learned potential PET-OMat"}, "ground_state": {"method": "r²SCAN", "program": "dft", "energy_above_hull_meV_per_atom": 0, "magnetic_order": "ferromagnetic", "kind_of_order_is_decided_in_this_method": false}, "notes_on_the_results": {"notes": ["These values may be far off, even in sign, since it is an insulator whose Ru has 3 of one spin's d orbitals, and 1 of the other's, over 80% full. In a 4d or 5d ion with four d electrons, spin–orbit coupling may really cancel the moment.", "The anisotropy is from self-consistent runs with spin–orbit coupling, since second variation fails for it. In r²SCAN, without the coupling, the spin moments within atomic spheres are Ru 1.16, O1 0.06, O2 0.08 μB. Without spin–orbit coupling, and on a rough k-mesh, the gap is about 0.7 eV. With the coupling, the narrowest in the self-consistent runs is 0.62 eV.", "The spins come out lying in the plane at right angles to c. Along c they cost 4.06 meV per magnetic atom more, so K = −5.16 MJ/m³.", "No orbital moments are given, since they come from second variation, which fails for this crystal.", "The anisotropy field 2|K|/M would be 70.2 T, but no field, magnetic hardness or energy product is given as a value where μ₀M is under 0.2 T.", "The remaining notes are on the crystal's structure and ground state.", "The magnetic order is undecided, since the lowest states are too close to rank with confidence.", "Without a U, the gap in r²SCAN of a compound with moments on an open d shell can be several times too narrow."]}, "run_times": {"this_property": ["r²SCAN single point with force-theorem magnetic anisotropy, stopped by an error (10 atoms, 5×5×5 k-mesh, spin-polarised): 38 s on 16 vCPUs (Intel Xeon).", "r²SCAN single point (10 atoms, 5×5×5 k-mesh, spin-polarised): 39 s on 4 vCPUs (Intel Xeon).", "pymatgen, Ewald sums of magnetic dipoles: 1 s on 4 vCPUs (AMD EPYC).", "r²SCAN+SOC single point, 4 runs (10 atoms): from 32 s (5×5×5 k-mesh) to 6.9 min (432 k-points) on 16 vCPUs (Intel Xeon), summing to 11 min.", "Together these used 3.1 vCPU-hours."]}}